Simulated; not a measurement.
{"formula": "Cs2CeNp3O12", "space_group": "R-3m", "property": "magnetic ground state among collinear orders", "method": {"name": "r²SCAN", "program": "dft", "known_error": "On compounds of Ce, Yb and the actinides in our tests, it told rightly whether a magnet has a net moment or is an antiferromagnet in 29 of 41, and gave moments to 30 of 43 that have no magnetic order."}, "notes": ["The moments are spins alone, and a site's is that within a sphere whose radius is about 0.4 of its atom's shortest bond.", "A label such as O1 counts that element's sites, in the structure's order.", "The values with spin–orbit coupling rest on a further run, with no atom moved and the spins started along c. All the others leave it out. A small change in an actinide's spin doesn't show that the coupling matters little.", "A partly filled 5f shell has several states in r²SCAN, and a calculation can end in one that is up to 0.1 eV per atom above the lowest, with another gap and another ranking of the magnetic orders.", "The moments on neptunium are the spins alone, without the orbital moment, which opposes the spin and is usually as large or larger. The real moments on neptunium, and their order, may be quite different, or they may vanish.", "r²SCAN puts the filled 5f levels of neptunium too high and the empty ones too low, so the real gap may be much wider than r²SCAN's, as it was by 1.5 to 2 eV in our tests of three dioxides.", "With spin–orbit coupling a gap in r²SCAN is usually too narrow, so it needn't be nearer the real one than the gap without."], "caution": "Some of these results are doubtful; see the notes after them.", "values": {"magnetic_order": "ferrimagnetic", "kind_of_order_is_decided_in_this_method": false, "net_moment_μB_per_formula_unit": 1.0, "magnetisation_T": 0.034, "site_moments_μB": {"Np": [0.98, -1.0], "O1": [0.0, -0.06], "O2": [0.04, -0.04]}, "with_spin_orbit": {"sizes_of_spin_moments_μB": {"Np": 0.92}, "net_spin_moment_μB_per_formula_unit": 0.95}, "without_it_on_the_same_k_points": {"sizes_of_spin_moments_μB": {"Np": 0.99}, "net_spin_moment_μB_per_formula_unit": 1.0}, "list_of_orders": [{"order": "spins opposed in 2/3 of the Np–Np pairs at 3.96 Å, 1/3 at 6.75 Å and 2/3 at 6.86 Å", "energy_meV_per_magnetic_atom": -7.7}, {"order": "the ground state's order (spins opposed in 2/3 of the Np–Np pairs at 3.96 Å, 2/3 at 6.75 Å and 2/3 at 6.86 Å)", "energy_meV_per_magnetic_atom": -7.6}, {"order": "spins opposed in 2/3 of the Np–Np pairs at 3.96 Å, 1/3 at 6.75 Å and 1/3 at 6.86 Å", "energy_meV_per_magnetic_atom": -7.5}, {"order": "spins opposed in 2/3 of the Np–Np pairs at 3.96 Å, 2/3 at 6.75 Å and 1/3 at 6.86 Å", "energy_meV_per_magnetic_atom": -7.5}, {"order": "parallel spins", "energy_meV_per_magnetic_atom": 0}]}, "structure": {"cell": {"a": 7.922, "c": 19.052}, "sites": [["Cs", "6c", 0, 0, 0.3797], ["Ce", "3a", 0, 0, 0], ["Np", "9d", 0.5, 0, 0.5], ["O", "18h", 0.1269, 0.8731, 0.1842], ["O", "18h", 0.1362, 0.8638, 0.935]], "relaxed_in": "r²SCAN", "starting_structure": "a calculated one from the Alexandria database"}, "ground_state": {"method": "r²SCAN", "program": "dft", "energy_above_hull_meV_per_atom": 3}, "notes_on_the_results": {"notes": ["By their coarse meshes of k-points, the list's energies can be several meV off.", "The magnetic order is undecided, since the lowest states are too close to rank with confidence. One of them has opposed spins and no net moment, and the values are for another. Spins are opposed in 2/3 of the Np–Np pairs at 3.96 Å. The pairs that O bridges at over 140° are Np–O–Np at 3.96 Å (142°), 2/3 opposed.", "This is the lowest state found from seven collinear starts. The list's distances and energies, per Np, are from rougher runs with fewer k-points, on the structure relaxed from parallel spins. With the full k-points, and relaxed only where that promised a gain, this state lies 7.6 meV per Np below parallel spins. Relaxing this order promised next to no gain, so its structure is the one to which the parallel start relaxed. The list leaves out further states, from 0.0 up."]}}